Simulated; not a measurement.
{"formula": "Sr2Cu2HfS5", "space_group": "C2/m", "property": "electric field gradients and quadrupole couplings", "method": {"name": "r²SCAN", "program": "dft", "known_error": "In our tests on 74 crystals, 83 quadrupole couplings of various elements lay typically 10% from the measured ones, and within 25% four times in five, though small ones can be far off."}, "notes": ["The gradients are for atoms at rest. Vzz is the tensor's principal value of largest size. A coupling is the size of eQVzz/h, for the isotope's tabulated quadrupole moment Q (Stone, IAEA, INDC(NDS)-0833, 2021). A site's number counts its element's sites in the structure's order.", "Spin–orbit coupling is left out, which can move the gradients at and beside Hf. In our tests it moved some heavy elements' by next to nothing, and Bi's in Bi₂Se₃ by over half.", "The remaining notes are on the crystal's structure and ground state.", "r²SCAN puts Cu's and Ag's filled d levels too high, so such a compound's gap is typically 0.6 to 1.1 eV too narrow, and can close."], "caution": "Some of these results are doubtful; see the notes after them.", "structure": {"cell": {"a": 13.05, "b": 3.863, "c": 9.147, "beta": 116.62}, "sites": [["Sr", "4i", 0.1737, 0, 0.7039], ["Cu", "4i", 0.4434, 0, 0.7055], ["Hf", "2a", 0, 0, 0], ["S", "2d", 0, 0.5, 0.5], ["S", "4i", 0.1532, 0, 0.2974], ["S", "4i", 0.3863, 0, 0.0558]], "relaxed_in": "r²SCAN", "starting_structure": "a calculated one, made by putting other elements into a structure from the Materials Project or the Crystallography Open Database and relaxing it with the learned potential PET-OMat"}, "values": {"sites": {"Sr": {"Vzz_1e21_V_per_m2": 5.27, "asymmetry": 0.4, "isotope": "87Sr", "quadrupole_coupling_size_MHz": 38.8, "highest_NQR_line_MHz": 6.39}, "Cu": {"Vzz_1e21_V_per_m2": 2.12, "asymmetry": 0.34, "Vzz_axis": "towards a neighbouring S", "isotope": "63Cu", "quadrupole_coupling_size_MHz": 11.3, "highest_NQR_line_MHz": 5.74}, "Hf": {"Vzz_1e21_V_per_m2": -19.1, "asymmetry": 0.41, "isotope": "177Hf", "quadrupole_coupling_size_MHz": 1558, "highest_NQR_line_MHz": 328}, "S1": {"Vzz_1e21_V_per_m2": 7.6, "asymmetry": 0.32, "isotope": "33S", "quadrupole_coupling_size_MHz": 12.7, "highest_NQR_line_MHz": 6.48}, "S2": {"Vzz_1e21_V_per_m2": 3.07, "asymmetry": 0.94, "isotope": "33S", "quadrupole_coupling_size_MHz": 5.16, "highest_NQR_line_MHz": 2.94}, "S3": {"Vzz_1e21_V_per_m2": -1.81, "asymmetry": 0.26, "isotope": "33S", "quadrupole_coupling_size_MHz": 3.03, "highest_NQR_line_MHz": 1.53}}}, "ground_state": {"method": "r²SCAN", "program": "dft", "energy_above_hull_meV_per_atom": 0, "magnetic_order": "none"}, "notes_on_the_results": {"notes": ["By Löwdin's projections, Cu's d orbitals hold 9.75 electrons, and dxy + dx²−y² − (dxz + dyz)/2 − dz² is +0.02, with z along the axis of Vzz. These counts move charge from anions to cations, so they compare only between sites with like neighbours, and to about 0.03 electron. A positive imbalance makes Vzz more positive, but uneven p orbitals, which aren't counted, often outweigh it.", "Where the asymmetry is near 1, Vzz's sign and axis say little."]}, "run_times": {"this_property": ["r²SCAN single point with electric field gradients (10 atoms, 200 k-points): 14 s on 4 vCPUs (AMD EPYC).", "r²SCAN single point (10 atoms, 200 k-points): 20 s on 4 vCPUs (AMD EPYC).", "Together these used 2.3 vCPU-minutes."]}}